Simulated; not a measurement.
{"formula": "Sr2SnS5", "space_group": "P2_12_12", "property": "spin–orbit splittings at the band edges", "method": {"name": "r²SCAN with spin–orbit coupling", "program": "dft", "known_error": "In our tests on 11 semiconductors with no atom heavier than tellurium, r²SCAN's split-off energies were typically 5% under the measured ones (in Carrier and Wei, arXiv:cond-mat/0403409), while its gaps are usually too narrow, and its spin splittings have had only one test against measurement (Sakano et al., arXiv:1205.3005)."}, "notes": ["The bands, and so the gap, were made self-consistent with spin–orbit coupling, with no atom moved.", "Coordinates of k are in the reciprocal axes of the conventional cell.", "The remaining notes are on the crystal's structure and ground state.", "The gap in r²SCAN is typically 20 to 30% too narrow, by our tests."], "caution": "The crystal's structure or ground state is in some doubt; see the notes after the results.", "values": {"r²SCAN_gap_without_the_coupling_eV": 1.65, "r²SCAN_gap_with_the_coupling_eV": 1.65, "valence_top_at": "near k = (0.17, 0, 0)", "conduction_bottom_at": "Γ", "valence_spin_splitting_meV": 1, "conduction_spin_splitting_meV": 0, "conduction_spin_splitting_coefficient_α_eV_Å": "under 0.05"}, "measured": ["Measured on Sr2SnS5 (monoclinic): band gap 2.38 eV."], "structure": {"cell": {"a": 11.652, "b": 15.9, "c": 8.354}, "sites": [["Sr", "4c", 0.1143, 0.1775, 0.2452], ["Sr", "4c", 0.1193, 0.1787, 0.7462], ["Sr", "4c", 0.2449, 0.4299, 0.2539], ["Sr", "4c", 0.2499, 0.4273, 0.7546], ["Sn", "4c", 0.0542, 0.6066, 0.9884], ["Sn", "4c", 0.0895, 0.6708, 0.5103], ["S", "2a", 0, 0, 0.1324], ["S", "2a", 0, 0, 0.6419], ["S", "2b", 0, 0.5, 0.2077], ["S", "2b", 0, 0.5, 0.7776], ["S", "4c", 0.0543, 0.8983, 0.9954], ["S", "4c", 0.0558, 0.8996, 0.5007], ["S", "4c", 0.1182, 0.325, 0.5022], ["S", "4c", 0.1247, 0.733, 0.773], ["S", "4c", 0.1277, 0.3187, 0.0033], ["S", "4c", 0.1313, 0.7461, 0.2686], ["S", "4c", 0.2446, 0.0727, 0.9908], ["S", "4c", 0.2431, 0.5697, 0.5092]], "relaxed_in": "r²SCAN", "starting_structure": "a guess, made by putting other elements into another crystal's structure, and relaxing or resizing it with learned potentials"}, "ground_state": {"method": "r²SCAN", "program": "dft", "energy_above_hull_meV_per_atom": 0, "magnetic_order": "none"}, "notes_on_the_results": {"notes": ["Without the coupling, neither edge is a threefold level that lies clear of the other bands, so no split-off energy is given.", "Spins at the valence edge: the band's two branches lie within 1 meV of each other. The edge lies 0.090 Å⁻¹ from Γ, where time reversal makes them meet, and 2.8 meV higher than the band there. That is more than the splitting, so the edge has been moved by something else, and no linear coefficient describes it.", "Spins at the conduction edge: the band's two branches lie within 1 meV of each other. Near Γ they have no splitting that is linear in k, or one with a coefficient under 0.05 eV Å. The fit gives about 0.007, which is too small to be resolved here.", "The remaining notes are on the crystal's structure and ground state.", "Learned potentials relaxed some other structures of this formula and put them higher, and DFT didn't calculate them, so one may still be lower."]}, "run_times": {"this_property": ["r²SCAN+SOC single point with band energies (64 atoms, 8 k-points, with a search for the band edges over many further k-points): 24 min on 16 vCPUs (Intel Xeon)."]}}